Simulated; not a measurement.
{"property": "adsorption energy", "adsorbate": "SiHCl3", "adsorbate_name": "trichlorosilane", "adsorbate_formula": "HCl3Si", "surface": "bare rutile TiO₂(110)", "series": ["Adsorption of the chlorosilanes on bare rutile TiO₂(110), changing the number of Cl", "Adsorption of SiHCl3 on rutile TiO₂(110), changing how the surface is ended"], "definition": "The energy of the slab with one adsorbate, less those of the relaxed clean slab and the free adsorbate, so that a negative one means binding. It has no zero-point, thermal or spin–orbit term.", "method": "Plane-wave PAW DFT, with a dipole correction and Gaussian smearing of 0.01 eV, extrapolated to none. r²SCAN+rVV10 relaxed the slabs at a cutoff of 570 eV with a shifted 2×2 mesh. rev-vdW-DF2, RPBE-D3, HSE06-D3 and ωB97M-V are self-consistent single points on those structures, at 510 eV (570 for ωB97M-V). D3 is the dftd3 library's, with zero damping for RPBE and Becke–Johnson damping for HSE06. The free adsorbate is in a box, at Γ. The DFT code's cutoffs are the middle of a smooth edge, and its single points have its search for lower electronic states. The slab's runs have no spin, and that with the adsorbate was tested for a magnetic state.", "slab": "The slab was cut from the bulk crystal, with 3 trilayers, of which the lowest is held. Its back has split water, which stands in for the crystal below. Its cell has 78 O, 12 H and 36 Ti, and one adsorbate on one side, which is 0.87 per nm².", "search": "The learned potential PET-MAD with D3 and another learned potential proposed poses from 208 starts and 48 further moves. DFT took a few steps in 12 trials, and went on to relax 5. The search was for the whole molecule, and didn't look for its reactions, whose products may lie much lower. Starts were put in contact, so a barrier may lie between the gas and a structure here.", "known_errors": "Against 25 measured energies of small molecules on bare MgO, TiO₂ and ZnO, r²SCAN+rVV10 passed our check. It missed them by 0.12 eV on average (20% of their mean), always binding too strongly, and changes between like cases by 0.08 eV (23%). The other methods' errors in the energies were 9% in rev-vdW-DF2, 17% in RPBE-D3, 24% in HSE06-D3 and 19% in ωB97M-V. None of those adsorbates had Cl or Si, so this case counts as unchecked. In 76 adsorptions of molecules on silicon and, less often, its oxide and nitride, mostly weak ones, the mean differences from our values corrected to CCSD(T) were 8% (0.05 eV) for r²SCAN+rVV10, 10% for rev-vdW-DF2, 12% for ωB97M-V, 15% for RPBE-D3 and 17% for HSE06-D3. In 70 random cases, two searches that were at least as thorough as this one differed by over 0.05 eV in five (by up to 1.2 eV, or about 50%), and in a sixth only one of them found a minimum with the molecule whole. So a lower structure is missed in a few per cent or more. In 25 cases, 1.3 to 2 times the area moved the energy by 0.02 eV on average (1%), and 0.19 at most. In 27 cases on nine crystalline faces, a slab half as thick again moved it by 0.01 eV on average (1%) and 0.08 at most, but on rutile TiO₂(110) the thickness moved it by up to 0.3 eV (12%).", "notes": ["Binding on this face swings with the number of layers. On the bare slab, split water is bound about 0.1 eV (8%) more strongly than the mean for six and seven layers, and NH₃ within 2% of it. The slab's highest filled level lies in its lower half, about 0.3 eV inside the upper half's gap."], "adsorption_energy_eV": {"r²SCAN+rVV10": -0.82, "rev-vdW-DF2": -0.67, "RPBE-D3": -0.66, "HSE06-D3": -0.99, "ωB97M-V": -0.89}, "agreement": "The 5 functionals agree on the sign. They span 0.33 eV, or 40% of r²SCAN+rVV10's value.", "lower_product_from_another_start": {"about": "So in r²SCAN+rVV10 the whole adsorbate is at best metastable. The barrier to this wasn't calculated and may be high, and other products may lie lower.", "binding": "It is split into Cl2HSi (bonded to the surface's O and Ti) and Cl (bonded to the surface's Ti). Within the adsorbate 1 Si–Cl bond opened.", "energy_from_the_same_zero_eV": {"r²SCAN+rVV10": -2.07, "rev-vdW-DF2": -1.81, "RPBE-D3": -1.72, "HSE06-D3": -2.29, "ωB97M-V": -2.17}}, "log10_of_the_desorption_rate_per_s": {"about": "Only an estimate, which takes the binding energy for the barrier. Its prefactor of 1e16 per second is assumed, and could be off by two or three powers of ten. Each 0.1 eV of error in the energy is about another, and r²SCAN+rVV10 mostly binds too strongly, so the true rate is probably higher, and may lie outside the range. A reaction may come first.", "150 °C": {"r²SCAN+rVV10": 6, "range_over_the_functionals": [4, 8]}, "300 °C": {"r²SCAN+rVV10": 9, "range_over_the_functionals": [7, 10]}}, "in_r²SCAN+rVV10": {"geometry": {"about": "A bond here is a distance within 0.4 Å of the sum of two covalent radii, or 0.3 Å with H.", "binding": "2 of its Cl are each bonded to 1 Ti of the surface.", "bonds_to_the_surface": {"adsorbate Cl (which had bonds to 1 Si) to surface Ti (which had bonds to 5 O)": {"ang": [2.9, 2.9], "bond_index_ICOBI": [0.14, 0.14]}}, "height_of_its_lowest_Cl_over_the_outermost_O_ang": 1.49, "its_most_changed_bonds_free_and_adsorbed_ang": {"Si–Cl": [[2.03, 2.054], [2.03, 2.053], [2.03, 2.021]], "Si–H": [[1.466, 1.458]]}, "largest_move_in_the_slab_but_for_H_ang": {"O": 0.05}, "shortest_distance_to_its_periodic_images_ang": 8.3}, "parts_of_the_energy_eV": {"straining_the_slab": 0.06, "straining_the_adsorbate": 0.03, "joining_the_two_in_those_shapes": -0.91}, "rVV10's_term_within_the_whole_eV": -0.4, "bader_charges_e": {"net_on_the_adsorbate's_atoms": 0.06, "at_its_closest_bonds_before_and_after": {"adsorbate Cl (which had bonds to 1 Si)": [-0.77, -0.75], "surface Ti (which had bonds to 5 O)": [2.33, 2.33]}}, "dipole_of_the_free_adsorbate_debye": 0.76, "shift_of_the_vacuum_level_on_adsorption_eV": -0.49, "vibrations": {"about": "Harmonic and unscaled. The slab is fixed but for atoms bonded to the adsorbate (unless 6.5 or more times as heavy as their partner), so some modes are partly the slab's. The zero-point change is with all of it fixed. The adsorbed list has only modes with over 12% of their kinetic energy on the adsorbate. Modes against the surface are rough, and those under 100 cm⁻¹ aren't listed.", "free_per_cm": [2303, 805, 803, 595, 593, 489, 250, 173, 173], "adsorbed_per_cm": [2358, 795, 747, 597, 555, 481, 243, 191, 191], "change_of_zero_point_energy_on_adsorption_eV": 0.02}, "other_relaxed_structures": [{"binding": "2 of its Cl are each bonded to 1 Ti of the surface.", "closest_bonds": ["adsorbate Cl (which had bonds to 1 Si) to surface Ti (which had bonds to 5 O), 2.94 Å", "adsorbate Cl (which had bonds to 1 Si) to surface Ti (which had bonds to 5 O), 2.94 Å"], "energy_from_the_same_zero_eV": -0.73}, {"binding": "1 of its Cl is bonded to 1 Ti of the surface.", "closest_bonds": ["adsorbate Cl (which had bonds to 1 Si) to surface Ti (which had bonds to 5 O), 2.88 Å"], "energy_from_the_same_zero_eV": -0.62}], "structure": {"about": "In Å, from the slab's nearest atom, with z along the outward normal.", "cell_ang": [[10.972, 0.0, 0.0], [3.312, 10.46, 0.0], [0.0, 0.0, 31.0]], "adsorbate": ["Si 2.60 -1.07 2.27", "H 1.76 0.07 1.92", "Cl 4.49 -0.85 1.50", "Cl 1.83 -2.81 1.49", "Cl 2.76 -1.31 4.27"], "nearest_atoms_of_the_slab": ["O 0.00 0.00 0.00", "O 2.37 1.74 0.00", "Ti 1.90 -2.61 -1.40", "Ti 4.29 -0.86 -1.39", "O 1.42 -4.48 -1.14", "O 6.21 -0.97 -1.13", "Ti 1.17 0.89 -1.08", "O 2.37 -0.75 -1.10", "O -0.02 -2.50 -1.14", "O 4.77 1.01 -1.14", "O 3.82 -2.73 -1.17", "O 3.81 -5.21 0.00", "O 6.19 -3.47 0.00"]}}, "orbital_levels_from_the_vacuum_eV": {"about": "A thin slab's edges differ from a thick crystal's, and may be those of either face. An empty level within 1.2 eV of the vacuum is left out.", "r²SCAN+rVV10": {"clean_slab_over_the_whole_zone": {"highest_filled": -7.53, "lowest_empty": -5.3}, "free_adsorbate": {"highest_filled": -8.33}, "clean_slab_on_the_mesh": {"highest_filled": -7.59, "lowest_empty": -5.22}, "with_the_adsorbate_on_the_mesh": {"highest_filled": -7.1, "lowest_empty": -4.72, "shares_of_those_on_the_adsorbate": [0.0, 0.0]}}, "HSE06": {"clean_slab_over_the_whole_zone": {"highest_filled": -8.26, "lowest_empty": -4.88}, "free_adsorbate": {"highest_filled": -9.01}, "clean_slab_on_the_mesh": {"highest_filled": -8.33, "lowest_empty": -4.82}, "with_the_adsorbate_on_the_mesh": {"highest_filled": -7.84, "lowest_empty": -4.33, "shares_of_those_on_the_adsorbate": [0.0, 0.0]}}}, "runs_below": "They are those on the slab with its adsorbate, and any that ran out of memory. The references' had like inputs, and are left out with their warnings. The first steps were stopped after six on purpose, which the DFT code can call a failure.", "run_times": ["relaxations with a learned potential, and not DFT (131 atoms): 25 s on one shared H100.", "search for poses with the learned potential PET-MAD-S 1.6.0 and D3 (131 atoms): 958 s on 16 vCPUs (Intel Xeon).", "r²SCAN+rVV10 first steps from several poses in the DFT code, 4 runs (131 atoms): 609 to 1,594 s each on 8 vCPUs (Intel Xeon).", "r²SCAN+rVV10 relaxation, 3 runs (131 atoms): 302 to 728 s each on 8 vCPUs (AMD EPYC, Intel Xeon).", "r²SCAN+rVV10 forces at displaced structures, for vibrations, in the DFT code (131 atoms): 6,605 s on 8 vCPUs (Intel Xeon).", "r²SCAN+rVV10 single point, 4 runs (131 atoms): 327 to 1,293 s each on 16 vCPUs (AMD EPYC, Intel Xeon).", "rev-vdW-DF2 and RPBE single points, 2 runs (131 atoms): 176 to 537 s each on 8 vCPUs (Intel Xeon).", "HSE06 single point, 2 runs (131 atoms): 1,036 to 1,146 s each on 16 vCPUs (AMD EPYC).", "run in the DFT code that needed more memory, 2 runs: 3,152 to 3,191 s each on 16 vCPUs (Intel Xeon).", "ωB97M-V single point, 2 runs (131 atoms): 1,561 to 1,640 s each on 32 vCPUs (AMD EPYC)."]}